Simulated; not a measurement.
{"formula": "Ti5MnRh6", "space_group": "P2/m", "property": "magnetic ground state among collinear orders", "method": {"name": "r²SCAN", "program": "dft", "known_error": "On metals of V to Ni other than oxides and halides in our tests, it told rightly whether a magnet has a net moment or is an antiferromagnet in 82 of 96, made strong magnets' net moments 14% too large on average, and gave moments to 13 of 22 that have no magnetic order. Its competing phases and elements may have used any of our builds. Put on one zero, their energies agreed within 0.13 meV per atom in nine of ten, but about one magnetic run in fifty ended in another state."}, "notes": ["The moments are spins alone, and a site's is that within a sphere whose radius is about 0.4 of its atom's shortest bond.", "A label such as Ti1 counts that element's sites, in the structure's order.", "Plain r²SCAN's moments in the antiferromagnetic metals that we tested were about right where the measured ones are large, but 1 to 2 μB too high where those are about 2 μB or less. Plain r²SCAN also gives moments, small or large, to many metals that have no magnetic order."], "caution": "Some of these results are doubtful; see the notes after them.", "structure": {"cell": {"a": 4.453, "b": 5.932, "c": 6.8, "beta": 102.44}, "sites": [["Ti", "1a", 0, 0, 0], ["Ti", "2m", 0.3212, 0, 0.671], ["Ti", "2n", 0.3208, 0.5, 0.6782], ["Mn", "1b", 0, 0.5, 0], ["Rh", "2j", 0.5, 0.2457, 0], ["Rh", "4o", 0.1887, 0.2505, 0.3458]], "relaxed_in": "r²SCAN", "starting_structure": "a calculated one from the Alexandria database"}, "values": {"magnetic_order": "antiferromagnetic", "kind_of_order_is_decided_in_this_method": true, "net_moment_μB_per_formula_unit": 0.0, "site_moments_μB": {"Ti1": [0.06, -0.06], "Ti2": [0.07, -0.07], "Mn": [4.01, -4.01], "Rh1": [0.16, -0.16], "Rh2": [0.07, -0.07]}, "list_of_orders": [{"order": "the ground state's order (spins opposed in none of the Mn–Mn pairs at 4.46 Å, none at 5.93 Å and all at 6.80 Å)", "energy_meV_per_magnetic_atom": -7.3}, {"order": "parallel spins", "energy_meV_per_magnetic_atom": 0}, {"order": "spins opposed in all of the Mn–Mn pairs at 4.46 Å, none at 5.93 Å and all at 6.80 Å", "energy_meV_per_magnetic_atom": 1.6}, {"order": "spins opposed in none of the Mn–Mn pairs at 4.46 Å, all at 5.93 Å and half at 6.80 Å", "energy_meV_per_magnetic_atom": 4.3}]}, "ground_state": {"method": "r²SCAN", "program": "dft", "energy_above_hull_meV_per_atom": 16}, "notes_on_the_results": {"notes": ["By their coarse meshes of k-points, the list's energies can be several meV off.", "Spins are parallel out to 5.93 Å, and opposed in all of the Mn–Mn pairs at 6.80 Å and in all at 7.28 Å. The spins form alternating (001) layers, 6.6 Å apart.", "This is the lowest state found from nine collinear starts. The list's distances and energies, per Mn, are from rougher runs with fewer k-points, on the structure relaxed from parallel spins. With the two compared states relaxed and with the full k-points, this state lies 6.5 meV per Mn below parallel spins. The list leaves out further states, from +7.8 up."]}}